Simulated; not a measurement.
{"formula": "Ca8SnGe2", "space_group": "C2/m", "property": "magnetic ground state among collinear orders", "method": {"name": "r²SCAN", "program": "dft", "known_error": "On metals with no moment on V to Ni or in an f shell in our tests, it told rightly whether a magnet has a net moment or is an antiferromagnet in 4 of 7, gave moments to 7 of 18 that have no magnetic order, and made weak magnets' moments several times too large. Its competing phases and elements may have used any of our builds. Put on one zero, their energies agreed within 0.13 meV per atom in nine of ten, but about one magnetic run in fifty ended in another state."}, "notes": ["The moments are spins alone, and a site's is that within a sphere whose radius is about 0.4 of its atom's shortest bond.", "A label such as Ca1 counts that element's sites, in the structure's order.", "The values with spin–orbit coupling rest on a further run, with no atom moved and the spins started along c. All the others leave it out.", "The polarisation is averaged over about 0.1 eV."], "caution": "Some of these results are doubtful; see the notes after them.", "structure": {"cell": {"a": 19.443, "b": 5.07, "c": 7.279, "beta": 104.13}, "sites": [["Ca", "4i", 0.0931, 0, 0.4542], ["Ca", "4i", 0.1684, 0, 0.9685], ["Ca", "4i", 0.2879, 0, 0.6733], ["Ca", "4i", 0.4613, 0, 0.2134], ["Sn", "2a", 0, 0, 0], ["Ge", "4i", 0.3095, 0, 0.2768]], "relaxed_in": "r²SCAN", "starting_structure": "a calculated one from the Alexandria database"}, "values": {"magnetic_order": "ferromagnetic", "kind_of_order_is_decided_in_this_method": false, "net_moment_μB_per_formula_unit": 1.27, "magnetisation_T": 0.043, "site_moments_μB": {"Ca1": 0.08, "Ca2": 0.06, "Ca3": 0.08, "Sn": -0.1}, "spin_polarisation_at_fermi_level_percent": 35, "with_spin_orbit": {"net_spin_moment_μB_per_formula_unit": 1.33}, "without_it_on_the_same_k_points": {"net_spin_moment_μB_per_formula_unit": 1.33}, "list_of_orders": [{"order": "parallel spins", "energy_meV_per_magnetic_atom": 0}, {"order": "no moments", "energy_meV_per_magnetic_atom": 16.0}]}, "ground_state": {"method": "r²SCAN", "program": "dft", "energy_above_hull_meV_per_atom": 115}, "notes_on_the_results": {"notes": ["By their coarse meshes of k-points, the list's energies can be several meV off.", "The magnetic order is undecided, since a rougher run with opposed spins, which are slight within the atomic spheres, ended near or below parallel spins and wasn't followed up. The values are for the lowest of the other states. DFT often gives a metal weak moments that the real one lacks, so this one's may not be real.", "No state is clearly lower than this one, of those found from six collinear starts. The list's distances and energies, per magnetic atom, are from rougher runs with fewer k-points, on the structure relaxed from parallel spins. With the two compared states relaxed and with the full k-points, the best other state lies 7.5 meV per magnetic atom higher. One rougher run, whose opposed spins are slight within the atomic spheres, ended 0.1 meV per magnetic atom below parallel spins, and isn't counted among the other states. So parallel spins may lead by less or not at all. The atoms that count as magnetic here are 3/4 of the Ca and all of the Sn."]}}